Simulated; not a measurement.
{"series": "Co(Me-amd)2* → Co(Me-amd)* + Me-amd* (Me-amd is N,N'-dimethylacetamidinate, C4H9N2), on the clean faces of conductors", "what_changes": "the face", "about": "These values are gathered from the members' own records, and the series may have further members that aren't given here. A pair of members is compared in the methods that have both. The methods disagree on it if two put it in opposite orders, each by more than any stated margin, and it's otherwise too close to tell if one is within that margin. Signs are counted likewise. A percentage is null where the mean size is within the margin. Agreement between methods doesn't show that they're right.", "quantities": [{"quantity": "the reaction's energy, in eV", "methods_and_checks": ["Plane-wave PAW DFT. rev-vdW-DF2 made the structures and vibrations, from starts that learned potentials proposed, and r²SCAN+rVV10, optB88-vdW and RPBE are single points on those structures. optB88-vdW is close kin to rev-vdW-DF2, so their agreement shows little, and RPBE has no dispersion, so it binds large fragments too weakly. A star marks what is adsorbed. Each fragment is alone in its cell on a clean face, where a film that grows is crowded and rough. Energies are electronic, with no zero-point energy unless they say so. Against 9 binding energies of H, O and small molecules on Ru, Rh and Ir, derived from measurements, the mean absolute error was 0.33 eV (29% of the mean size) in rev-vdW-DF2, 0.49 (43%) in r²SCAN+rVV10, 0.33 (29%) in optB88-vdW and 0.29 (25%) in RPBE. In rev-vdW-DF2, all of them were too strong. RPBE's error is mostly that of NH₃ and two alkanes, which it binds too weakly or not at all. In rev-vdW-DF2, 7 differences between them of over 0.2 eV (0.61 on average) were 25% off, and 100% had the right sign. So rev-vdW-DF2 missed our pass mark (0.2 eV and 25%, with differences under 50% off and 85% right in sign). Trends between faces are barely tested. No measured case had a halogen, a precursor or a large ligand, or was on Mo or a compound. In all 26 whole reactions that were checked against tabulated enthalpies (of metal halides, carbonyls and RuO₄), all four methods put the way from the gaseous precursor to the film too far uphill, by a mean 1.6 to 1.9 eV a molecule (47% to 57% of the mean size). Their spread doesn't show this error, and how it's shared among the steps is unknown."], "members": [{"member": "Co(0001)", "note": "Co(Me-amd)2* changes the cell's moment by -1.3 μB in rev-vdW-DF2, but by +1.2 in r²SCAN+rVV10, so their magnetic states may differ.", "rev-vdW-DF2": 0.13, "r²SCAN+rVV10": -0.25, "optB88-vdW": 0.07, "RPBE": -0.59}, {"member": "CoAl(110)", "note": "Co(Me-amd)* has a moment, but r²SCAN+rVV10 would make the whole slab a magnet. So that method ran without spin, and its energy includes rev-vdW-DF2's change with spin, of -0.36 eV.", "rev-vdW-DF2": -0.09, "optB88-vdW": -0.13, "RPBE": -0.66}, {"member": "CoSi(100)", "note": "Co(Me-amd)2* has a moment, but r²SCAN+rVV10 would make the whole slab a magnet. So that method ran without spin, and its energy includes rev-vdW-DF2's change with spin, of -0.06 eV. Co(Me-amd)* has a moment, but r²SCAN+rVV10 would make the whole slab a magnet. So that method ran without spin, and its energy includes rev-vdW-DF2's change with spin, of -0.04 eV.", "rev-vdW-DF2": -0.21, "r²SCAN+rVV10": -0.19, "optB88-vdW": -0.17, "RPBE": -0.32}, {"member": "CoSi₂(110)", "rev-vdW-DF2": -2.48, "r²SCAN+rVV10": -2.49, "optB88-vdW": -2.38, "RPBE": -3.14}, {"member": "CoSi₂(111)", "rev-vdW-DF2": -1.07, "r²SCAN+rVV10": -1.19, "optB88-vdW": -1.01, "RPBE": -1.37}]}, {"quantity": "the barrier, as the rise from the reactants to the highest of them, the top and the products, in eV"}]}